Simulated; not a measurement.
{"formula": "NaHgAsO4", "space_group": "Cmcm", "property": "band gap", "method": {"name": "HSE06, without phonons or spin–orbit coupling, but for the values that name the coupling", "program": "dft", "known_error": "In our tests on 150 semiconductors to which it gave 1 to 4 eV, HSE06 missed the measured gap by 0.3 eV on average, and was up to about 1 eV too narrow in ionic ones."}, "notes": ["The change that spin–orbit coupling makes to the gap is from HSE06 made self-consistent with it.", "Coordinates of k are in the reciprocal axes of the conventional cell."], "values": {"band_gap_eV": 2.95, "gap_type": "indirect", "valence_top_at": "zone-boundary point k = (0, 1, 0.5)", "conduction_bottom_at": "Γ", "least_direct_gap_eV": 3.44, "least_direct_gap_at": "Γ", "band_gap_with_spin_orbit_eV": 2.92, "least_direct_gap_with_spin_orbit_eV": 3.45}, "structure": {"cell": {"a": 6.056, "b": 9.616, "c": 6.63}, "sites": [["Na", "4a", 0, 0, 0], ["Hg", "4c", 0, 0.3021, 0.25], ["As", "4c", 0, 0.6347, 0.25], ["O", "8f", 0, 0.2487, 0.5545], ["O", "8g", 0.2265, 0.5346, 0.25]], "relaxed_in": "r²SCAN", "starting_structure": "a calculated one, made by putting other elements into a structure from the Materials Project or the Crystallography Open Database and relaxing it with the learned potential PET-OMat"}, "ground_state": {"method": "r²SCAN", "program": "dft", "energy_above_hull_meV_per_atom": 0, "band_gap_eV": 1.91, "band_gap_with_spin_orbit_eV": 1.88, "magnetic_order": "none"}, "run_times": {"this_property": ["HSE06 single point with band energies (14 atoms, 48 k-points, bands at 3 k-points): 21 s on 16 vCPUs (Intel Xeon).", "HSE06 single point with band energies (14 atoms, 3×3×3 k-mesh, bands at 2 k-points): 16 s on 16 vCPUs (AMD EPYC).", "HSE06+SOC single point with band energies (14 atoms, 3×3×3 k-mesh, bands at 2 k-points): 1.9 min on 16 vCPUs (Intel Xeon).", "Together these used 41 vCPU-minutes."]}}